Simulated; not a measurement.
{"formula": "CaCuSF", "space_group": "P4/nmm", "property": "point defect", "of": {"defect": "Mn on Cu's site"}, "method": {"name": "r²SCAN supercell at one k-point, searched from several starting structures in PBEsol, corrected for its size, and set against HSE06's band edges", "program": "VASP 6.6.1, with our DFT code for the band edges and the permittivity, and pydefect 0.10.1 for the correction", "known_error": "Twenty-nine levels of Ti to Cu, nearly all in tetrahedral semiconductors, were 0.2 eV from measured ones on average, but both in gaps of over 3.5 eV were 0.8 too high; formation energies were 0.5 eV off for Schottky and Frenkel pairs, nearly all in halides, and a like calculation of neutral oxygen vacancies was 0.8 eV off."}, "notes": ["Charges from +4 to −2 were calculated, in a supercell of 64 atoms whose images lie 10.7 Å apart. There, at one mean-value k-point, away from Γ, VASP relaxed 42 defect structures with PBEsol, and then, with r²SCAN, the best at each charge that the defect held. A relaxation stops, often at its first step in the second functional, once it is predicted to gain under 4 meV more in the first or 8 meV in the second, and that gain is counted. One that runs out of steps may have up to 50 meV left. The size correction (after Kumagai and Oba) uses a static permittivity of 12.2 to 14.8 by axis.", "Where Mn has a partly filled d or f shell, its levels are less sure, since r²SCAN misplaces such a shell.", "The remaining notes are on the crystal's structure and ground state.", "r²SCAN puts Cu's and Ag's filled d levels too high, so such a compound's gap is typically 0.6 to 1.1 eV too narrow, and can close."], "caution": "Some of these results are doubtful; see the notes after them.", "structure": {"origin_choice": 2, "cell": {"a": 3.784, "c": 8.382}, "sites": [["Ca", "2c", 0.25, 0.25, 0.3402], ["Cu", "2a", 0.75, 0.25, 0], ["S", "2c", 0.25, 0.25, 0.8247], ["F", "2b", 0.75, 0.25, 0.5]], "relaxed_in": "r²SCAN", "starting_structure": "a calculated one, made by putting other elements into a structure from the Materials Project or the Crystallography Open Database and relaxing it with the learned potential PET-OMat"}, "values": {"host_band_gap_eV": 2.9, "stable_charges": [1, 0, -1], "transition_levels": [{"charges": "+1/0", "above_valence_band_eV": 2.29, "below_conduction_band_eV": 0.61}, {"charges": "0/-1", "above_valence_band_eV": 2.73, "below_conduction_band_eV": 0.16}], "formation_energy_with_fermi_level_at_valence_band_top_eV": {"+1": -0.1, "0": 2.19, "-1": 4.92, "-2": 8.26}, "formation_energy_with_fermi_level_in_mid_gap_eV": 1.35, "growth_for_these_energies": {"favours_the_defect": "most", "chemical_potentials_from_elements_at_0_K_eV": {"Mn": -1.57, "Cu": 0.0}, "in_equilibrium_with": ["elemental Cu", "solid Cu₃S₂ (structure by analogy)", "solid MnS from the Materials Project"]}, "unpaired_electrons": {"+1": 5, "0": 4, "-1": 3}, "capture_of_a_carrier": {"charge_before": 0, "captures": "hole", "zero_phonon_line_eV": 2.29, "relaxation_energy_eV": 0.59, "mean_phonon_energy_meV": 29, "huang_rhys_factor": null, "classical_barrier_to_nonradiative_capture_eV": null, "emission_peak_if_radiative_eV": 1.7, "emission_width_at_300_K_eV": 0.43}}, "ground_state": {"method": "r²SCAN", "program": "our DFT code", "energy_above_hull_meV_per_atom": 3, "magnetic_order": "none"}, "notes_on_the_results": {"notes": ["Aligned by the mean electrostatic potential, HSE06's valence-band top lies 0.68 eV below r²SCAN's, and its conduction-band bottom 0.11 eV above r²SCAN's, whose gap is 2.11 eV with the supercell's settings. Unless it is said below, a deep level stays put while those edges move, so its depth changes by that edge's shift.", "At a charge of +1, with five unpaired electrons and 90% of the atoms' spin on one Mn, it has 4 S at 2.40 Å and 4 Cu at 2.74 Å, where Cu had 4 S at 2.40 Å and 4 Cu at 2.68 Å. At a charge of 0, with four unpaired electrons and 94% of the atoms' spin on one Mn, it has 4 S at 2.26 to 2.54 Å and 4 Cu at 2.58 to 2.86 Å, where Cu had 4 S at 2.40 Å and 4 Cu at 2.68 Å, and lies 0.3 Å off the site. At a charge of −1, with three unpaired electrons and 93% of the atoms' spin on one Mn, it has 3 S at 2.24 to 2.73 Å and 3 Cu at 2.43 to 2.82 Å, where Cu had 4 S at 2.40 Å and 4 Cu at 2.68 Å (of which 1 Cu is now 3.01 Å away and 1 S is now 2.80 Å away), and lies 0.6 Å off the site.", "These energies put the crystal 3 meV per atom above its competing phases of other formulas, which is within the functional's error, so it is taken as level with them, which narrows the chemical potentials' range or fixes them.", "At a charge of 0 the defect can capture a hole from the valence-band top, which frees 2.29 eV. The atoms then move, by 2.9 amu^½ Å in mass-weighted distance, and give 0.59 eV to phonons, so the emission peaks at 1.70 eV. Of that relaxation, 0.22 eV is the correction for the cell's size, mostly for the ions' polarisation beyond it. The motion and its forces are only those within the cell. By the forces that set off that motion, the phonons' mean energy is 29 meV. That makes the band 0.31 eV wide at half its height in the cold, and 0.43 eV at 300 K. The classical barrier to capture and the Huang–Rhys factor are too sensitive to the small forces that were left on the initial structure to be given. Any error in HSE06's gap passes into these energies. Stiff modes rule the phonons' mean energy, so a Huang–Rhys factor made from it would be a lower bound. This isn't the light of a transition within Mn's own d or f shells, which wasn't calculated. In our tests in GaN, this method's emission peaks were 0.15 to 0.9 eV too low.", "With the Fermi level at the valence-band top, the formation energy is 3.65 eV at a charge of +4. By these runs that charge is never stable, and in a larger cell the defect may not keep it.", "F₂ is taken as no richer than at 1000 K and 1 bar, and all else is at 0 K. Elemental Mn is taken as antiferromagnetic, body-centred cubic δ-Mn. That came out below α-Mn, the real form at room temperature, in the collinear magnetic orders that we calculated. With the Fermi level less than 0.10 eV above the valence-band top its energy is below zero, so it would form until it had pushed the Fermi level back.", "Only the nearest neighbours are listed, so longer bonds may be left out. HSE06 often makes so wide a gap too narrow, by a few tenths of an eV or, in the widest, by over 2 eV, so levels may lie further from one edge or both than is given, and one just inside the true gap may be missed. The edges' error also passes into the formation energies of charged states, and of those with a shallow or localised carrier."]}, "run_times": {"this_property": ["Our DFT code, r²SCAN single point (8 atoms, 72 k-points): 7 s on 4 vCPUs (AMD EPYC).", "Our DFT code, HSE06 single point (8 atoms, 72 k-points): 14 s on 16 vCPUs (AMD EPYC).", "Our DFT code, r²SCAN single point with band energies (8 atoms, 144 k-points, bands at 4 k-points): 9 s on 4 vCPUs (AMD EPYC).", "Our DFT code, r²SCAN DFPT Γ-point phonons, permittivity and Born charges with their ground state (8 atoms, 128 k-points, further k-points of its own for the field's response): 27 s on 16 vCPUs (AMD EPYC).", "pydefect, finite-size charge corrections, 45 runs: 1 to 3 s each on 4 vCPUs (AMD EPYC), summing to 90 s.", "Its runs, timed or not, include those on the perfect crystal, and any on an element, but not those behind its hull of competing phases."]}}